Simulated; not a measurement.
{"formula": "SrAs2O4", "space_group": "C2", "property": "large polarons", "method": {"name": "r²SCAN+rVV10, by Fröhlich's model and Feynman's solution of it, from the band masses, the Born charges and the vibrations at Γ, with the response to a field in r²SCAN", "program": "dft", "known_error": "In our tests on six simple semiconductors and halides, the electrons' coupling lay within 20% of the value that follows from measurements in five (listed by Devreese, arXiv:cond-mat/0004497) and was half of it in CuCl (whose measured phonon we took from memory), and holes, edges of d or f bands and compounds of Pb, Bi or Po weren't tested."}, "notes": ["Spin–orbit coupling is left out. Where an edge is made of the levels of As, other than s levels, it can change that carrier's mass severalfold, and the other values change with the mass.", "Masses are in electron masses, at the polar phonons' energy from each band edge, and α is the Fröhlich coupling. The model leaves out short-range forces, which can trap a carrier whatever its α.", "Here k is in the reciprocal vectors of the cell that is given.", "The remaining notes are on the crystal's structure and ground state.", "The gap in r²SCAN+rVV10 is typically 20 to 30% too narrow, by our tests."], "caution": "Some of these results are doubtful; see the notes after them.", "structure": {"cell": {"a": 17.57, "b": 4.435, "c": 6.315, "beta": 93.12}, "sites": [["Sr", "4c", 0.2462, 0, 0.2501], ["As", "4c", 0.0954, 0.4641, 0.4253], ["As", "4c", 0.0915, 0.9651, 0.7835], ["O", "4c", 0.1049, 0.5706, 0.7074], ["O", "4c", 0.1067, 0.0702, 0.5047], ["O", "4c", 0.1821, 0.0103, 0.8969], ["O", "4c", 0.1896, 0.5083, 0.3677]], "relaxed_in": "r²SCAN+rVV10", "starting_structure": "a guess, made by putting other elements into another crystal's structure, and relaxing or resizing it with learned potentials"}, "values": {"electron_frohlich_coupling": 4.03, "electron_polaron_binding_meV": 223, "electron_polaron_mass_m_e": null, "hole_frohlich_coupling": 5.23, "hole_polaron_binding_meV": 303, "hole_polaron_mass_m_e": null, "mean_longitudinal_polar_phonon_meV": 52}, "ground_state": {"method": "r²SCAN+rVV10", "program": "dft", "energy_above_hull_meV_per_atom": 13, "magnetic_order": "none"}, "notes_on_the_results": {"notes": ["ε∞ is 3.17 and ε₀ is 7.01, and 1/ε∞ − 1/ε₀, as a mean over directions, is 0.169. The longitudinal polar modes that screen most lie between 18 and 99 meV. One mean stands for them only roughly.", "Electrons, at the zone-boundary point k = (1, 0, −0.5): the conductivity mass is 1.6, and α uses ⟨√m⟩² = 2.1. Summed over the polar modes, α is 4.03, and with a mean phonon of 52 meV the length √(ħ/2mω) is 6.0 Å. The polaron is bound by 223 meV, and its mass is 6.9. With the band's anisotropy, the coupling adds to the polaron's mass, to first order, as α = 5.75 would in a round band. By direction and band, the masses run from about 0.65 to 18 or more, so one mass stands for them only roughly. The polaron's mass counts as no value, since at so strong a coupling it rises steeply with any error in α, and the carrier may trap itself.", "Holes, at Γ: the conductivity mass is 2.6, and α uses ⟨√m⟩² = 3.5. Summed over the polar modes, α is 5.23, and with a mean phonon of 54 meV the length √(ħ/2mω) is 4.5 Å. The polaron is bound by 303 meV, and its mass is 26. With the band's anisotropy, the coupling adds to the polaron's mass, to first order, as α = 7.87 would in a round band. By direction and band, the masses run from about 0.91 to 31 or more, so one mass stands for them only roughly. The polaron's mass counts as no value, since at so strong a coupling it rises steeply with any error in α, and the carrier may trap itself. Many carriers would lie further from the edge than the band was followed, so the conductivity mass and the polaron's mass are rough. At the zone-boundary point k = (1, 0, −0.5) the valence bands are within 0.03 eV of this edge, which a parabola with that conductivity mass wouldn't be, so the holes' values are rough.", "Each band within 0.12 eV of an edge is calculated out to 0.4 Å⁻¹ from it, and interpolated smoothly between the calculated directions. The conductivity mass is from the carriers' mean squared speed in those bands, by Boltzmann's weights. Their kT is set to two fifths of the phonons' energy, so that a parabolic band's current would be carried at that energy.", "For the coupling and the range of masses, a band is taken as a parabola in each direction, which understates α and the polaron's mass where it flattens further out. Where it doesn't reach the phonons' energy, the parabola is fitted where it comes nearest to that, and is rough. In the coupling, a split-off band counts by its Boltzmann factor at 300 K, or is left out if it's over 0.04 eV away and flat in some direction. A polaron's mass is the conductivity mass times the factor that Feynman's whole solution gives for the ellipsoid that best fits its band.", "The stiffness against its softest strain is too small, or too uncertain, to tell whether the structure is mechanically stable.", "The remaining notes are on the crystal's structure and ground state.", "Learned potentials relaxed some other structures of this formula and put them higher, and DFT didn't calculate them, so one may still be lower."]}, "run_times": {"this_property": ["r²SCAN+rVV10 finite-difference Γ-point phonons with their ground state (14 atoms, 36 k-points): 1.9 min on 16 vCPUs (AMD EPYC).", "r²SCAN DFPT permittivity and Born charges with their ground state (14 atoms, 36 k-points, further k-points of its own for the field's response): 18 s on 16 vCPUs (AMD EPYC).", "r²SCAN+rVV10 single point with band energies, 2 runs (14 atoms, 36 k-points, bands at 105 k-points): 15 to 18 s each on 16 vCPUs (AMD EPYC).", "r²SCAN+rVV10 single point with band energies, 2 runs (14 atoms, 36 k-points, bands at 20 k-points): 21 s each on 4 vCPUs (AMD EPYC).", "r²SCAN+rVV10 single point with band energies, 3 runs (14 atoms, 36 k-points): from 21 s to 43 s (both of those: bands at 20 k-points) on 4 vCPUs (Intel Xeon), summing to 94 s.", "Together these used 53 vCPU-minutes."]}}